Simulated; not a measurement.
{"formula": "KH2PO4", "space_group": "I-42d", "property": "orbital make-up of the electronic states", "method": {"name": "r²SCAN, with Löwdin's projections of the states", "program": "our DFT code", "known_error": "In our tests on 61 crystals, our DFT code and VASP agreed within 0.05 eV on a centre and 1 point on a share nine times in ten, but another choice of orbitals often changes a share by 10 to 60% of itself, and typically moves a centre by 0.1 eV, or by 0.3 for an early metal's d and 0.7 for a metal's p."}, "notes": ["Our DFT code projects the states on free atoms' orbitals, made orthogonal by Löwdin's method, and our own script averages over energy, so counts and shares are approximate.", "A shell's centre is the mean energy of the middle 80% of its filled states, over all its element's atoms, and its marks are the means around their 10% and 90% points. Its count includes its share of the bonds, so a formally empty shell has one too.", "What a shell has below the lowest energy that is counted, as in the 2s bands of N, O and F, is left out, so its count can be short.", "Energies are from the valence-band top, and states are counted down to −12 eV, or −17 for K 3p. A shell may have gaps between its marks, so its centre is a mean and needn't be a level. Weight in a distant band can pull a mark far out, and the centre too.", "The shares of the highest filled and the lowest empty state are means over any states that are degenerate with them. Those within 0.3 eV can differ, since a flatter band nearby can outweigh that state.", "The remaining notes are on the crystal's structure and ground state.", "A measured crystal that otherwise matches it is reported with a distortion to a lower symmetry, which the calculated one lacks.", "A real form can lie above another if it is made at high pressure or temperature. DFT can also misrank two forms, as r²SCAN puts rutile above anatase, and hcp Co above bcc.", "The gap in r²SCAN is typically 20 to 30% too narrow, by our tests."], "caution": "Some of these results are doubtful; see the notes after them.", "values": {"filled_shells": {"K 3p": {"electrons_per_atom": 6.0, "centre_eV": -10.52, "lower_mark_eV": -10.6, "upper_mark_eV": -10.5}, "H 1s": {"electrons_per_atom": 0.4, "centre_eV": -7.02, "lower_mark_eV": -8.6, "upper_mark_eV": -3.7}, "P 3p": {"electrons_per_atom": 1.1, "centre_eV": -4.68, "lower_mark_eV": -7.1, "upper_mark_eV": -2.4}, "O 2p": {"electrons_per_atom": 5.1, "centre_eV": -2.37, "lower_mark_eV": -6.7, "upper_mark_eV": -0.2}}, "shares_within_0.3_eV_of_the_valence_band_top_percent": {"O 2p": 99, "the rest": 1}, "shares_within_0.3_eV_of_the_conduction_band_bottom_percent": {"H 1s": 5, "O 2p": 2, "the rest": 93}, "shares_of_the_highest_filled_state_percent": {"O 2p": 99, "the rest": 1}, "shares_of_the_lowest_empty_state_percent": {"H 1s": 4, "O 2p": 1, "the rest": 95}}, "structure": {"cell": {"a": 7.399, "c": 6.93}, "sites": [["K", "4a", 0, 0, 0], ["H", "8d", 0.3543, 0.25, 0.125], ["P", "4b", 0, 0, 0.5], ["O", "16e", 0.0879, 0.6475, 0.8768]], "relaxed_in": "r²SCAN", "starting_structure": "a calculated one from the Materials Project"}, "ground_state": {"method": "r²SCAN", "program": "our DFT code", "energy_above_hull_meV_per_atom": 10, "magnetic_order": "none"}, "notes_on_the_results": {"notes": ["The highest energy at which K 3p holds most of the states is −10.40 eV, and the next band begins 1.45 eV above that.", "The rest of the states lies in shells that aren't named, such as most elements' outer s, or in no orbital, as between the atoms. At the conduction-band bottom it is so large that the named shells are a poor description. Most metals' empty p shells aren't projected on, so their neighbours' counts and shares take in part of that weight.", "The remaining notes are on the crystal's structure and ground state.", "The crystal lies 10 meV per atom above another structure of this formula, a measured one (COD 1008175) in space group Fdd2."]}, "run_times": {"this_property": ["Our DFT code, r²SCAN single point with density of states (16 atoms, 5×5×5 k-mesh, 11×11×11 k-mesh for the density of states): 15 s on 16 vCPUs (AMD EPYC)."]}}